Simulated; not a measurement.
{"material": "amorphous Ga₂₀Ge₁₆S₅₀Se₁₄", "nominal_atomic_percent": {"Ga": 20.0, "Ge": 16.0, "S": 50.0, "Se": 14.0}, "how_its_cells_were_made": "A learned potential (a NEP) cooled 6 melts of about 100 atoms (starting temperature 1200 K) at 0.7 K/ps, under 0.3 GPa, and another, PET-MAD, annealed them. VASP, in r²SCAN+rVV10 without spin, then relaxed each glass's atoms and volume at 0 K. The melts were cooled under a load, which was chosen to bring six trial glasses near their measured densities. So fast a quench leaves more disorder than a real glass has, and the composition may really crystallise or unmix.", "cell": "Number 5 of 6. One cell's values scatter about the glass's.", "atoms_in_the_cell": {"Ga": 20, "Ge": 16, "S": 50, "Se": 14}, "structure": {"method": "A learned potential's quench, last relaxed in r²SCAN+rVV10 by our DFT code.", "cubic_cell_side_angstrom": 13.836, "positions_angstrom": {"Ga": [[11.24, 9.98, 4.28], [9.61, 8.1, 6.22], [10.83, 6.43, 10.59], [1.39, 9.46, 6.93], [1.57, 12.19, 8.72], [13.15, 7.04, 5.08], [7.23, 3.05, 7.23], [7.92, 10.67, 1.02], [11.32, 4.96, 5.21], [5.16, 5.49, 1.97], [5.19, 13.31, 2.13], [13.24, 2.24, 4.01], [4.53, 12.04, 9.69], [1.41, 12.23, 12.13], [4.67, 6.28, 12.52], [13.09, 4.74, 1.91], [10.77, 13.65, 1.18], [10.32, 11.89, 12.02], [10.2, 3.09, 2.63], [7.19, 10.67, 4.59]], "Ge": [[5.22, 4.94, 9.61], [2.12, 5.96, 0.31], [13.63, 0.76, 10.28], [11.87, 3.09, 10.69], [9.45, 12.98, 3.86], [9.86, 8.56, 13.18], [9.79, 9.69, 9.55], [8.54, 4.06, 10.08], [4.74, 10.11, 7.45], [13.48, 13.06, 4.25], [0.99, 9.83, 3.31], [4.88, 13.0, 12.79], [7.83, 5.17, 4.13], [5.21, 2.53, 3.95], [2.78, 9.92, 0.22], [4.28, 3.39, 7.17]], "S": [[2.96, 5.99, 2.32], [6.03, 10.45, 9.2], [1.43, 11.74, 4.36], [0.76, 3.73, 3.2], [6.46, 3.48, 10.74], [2.57, 11.1, 10.5], [6.07, 6.39, 3.94], [11.35, 10.21, 13.09], [1.65, 0.58, 9.08], [13.78, 6.06, 0.23], [13.3, 12.56, 11.09], [1.3, 8.21, 4.94], [5.35, 13.77, 10.8], [10.53, 0.11, 12.88], [0.84, 10.87, 13.79], [0.27, 0.85, 5.56], [11.83, 8.7, 6.1], [9.9, 11.65, 2.08], [2.97, 9.41, 2.38], [5.35, 3.18, 1.9], [13.64, 2.32, 11.86], [9.22, 5.79, 5.91], [3.13, 4.6, 12.7], [7.36, 3.03, 4.88], [0.01, 10.98, 7.63], [8.01, 12.61, 5.44], [3.55, 3.55, 5.09], [8.62, 8.58, 1.15], [9.15, 0.94, 2.49], [10.04, 11.85, 9.76], [6.37, 0.07, 0.3], [9.04, 9.2, 4.26], [12.42, 5.02, 9.85], [6.23, 11.08, 2.49], [2.91, 13.21, 1.62], [13.04, 5.39, 6.55], [8.5, 9.19, 7.81], [11.88, 1.45, 9.12], [9.15, 2.92, 8.25], [5.25, 6.94, 10.42], [8.87, 4.85, 2.25], [11.85, 6.28, 3.34], [6.22, 6.39, 0.22], [8.74, 6.22, 9.67], [11.06, 2.76, 4.74], [11.68, 3.18, 1.0], [4.68, 10.76, 13.14], [5.58, 9.42, 5.53], [5.21, 0.34, 4.19], [5.96, 5.04, 7.43]], "Se": [[9.8, 3.17, 11.85], [3.05, 4.1, 9.04], [11.37, 12.31, 5.26], [2.78, 0.2, 13.39], [2.69, 7.92, 12.75], [8.13, 9.12, 11.48], [5.52, 1.45, 7.57], [7.84, 11.3, 12.46], [3.72, 12.31, 7.34], [11.75, 8.51, 9.79], [12.99, 0.35, 2.19], [12.69, 9.76, 2.36], [3.16, 8.43, 8.03], [10.52, 6.38, 12.98]]}}, "density": {"method": "The volume that VASP's r²SCAN+rVV10 gave after the learned potential's quench.", "known_error": "It was about 4% under the measured density in 32 chalcogenide glasses and films.", "g_per_cm3": 3.3}, "thermal_conductivity": {"method": "Calculated by the harmonic theory of Allen and Feldman, in r²SCAN+rVV10 without spin, by our plane-wave PAW DFT code. That relaxed the cell's atoms again at its volume, to 0.003 eV/Å, and found its force constants by perturbation theory, at 420 eV and Γ. They were interpolated to 4×4×4 wavevectors, with the long-ranged forces of the Born charges. A mode's diffusivity sums its couplings to the others by the heat flux, and we gave that sum's delta function a Gaussian's standard deviation of 0.58 meV, which is four spacings of the lower half of the modes. The modes have Bose–Einstein statistics, and the structure is frozen at every temperature. Anharmonicity, the long free paths of sound waves, any electrons' heat and a film's interfaces are left out.", "known_error": "It usually reads low, and it failed its check on changes. For about 35 chalcogenide glasses and films at room temperature, it gave a median of about 0.75 of the measured value, and 0.6 to 1.15 for eight in ten. Most bulk selenides read about 0.7, as did Ge₂Sb₂Te₅, the best-measured film, while one laboratory's films and two Te-rich glasses mostly read high. It followed the changes among bulk Ge–Ga–Se glasses, but among like tellurides it did worse than assuming none. Other temperatures are unchecked, and many such glasses soften or crystallise below 600 K.", "at_300_k_w_per_m_k": 0.208, "along_x_y_and_z_at_300_k_w_per_m_k": [0.182, 0.229, 0.211], "by_temperature_w_per_m_k": {"100 K": 0.166, "150 K": 0.187, "200 K": 0.198, "250 K": 0.204, "300 K": 0.208, "400 K": 0.212, "500 K": 0.214, "600 K": 0.215}}, "dielectric_response": {"method": "Perturbation theory in r²SCAN+rVV10 by our DFT code, on one shifted k-point, with the ions' part from the harmonic modes at Γ. One soft mode can dominate that part in a cell.", "known_error": "These weren't checked against measurements, and defect levels in a quenched cell's gap can inflate them. In 99 chalcogenide cells the electronic constant was a median 6% above that of a method in VASP, and the static one 9%.", "electronic_dielectric_constant": 5.0, "static_dielectric_constant": 8.0, "mean_born_charges_e": {"Ga": 2.38, "Ge": 2.52, "S": -1.5, "Se": -0.94}}, "run_times": ["r²SCAN+rVV10 relaxation, perturbation theory with a field and Allen–Feldman sums in our DFT code (100 atoms): 2,005 s on 16 vCPUs (AMD EPYC)."]}